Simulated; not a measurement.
{"formula": "Ba2Ag3AuGa4", "space_group": "P-4m2", "property": "optical response and colour of a metal", "method": {"name": "r²SCAN", "program": "dft", "known_error": "In our tests on 21 metals, its reflectance near 633 nm missed the measured one by 4 percentage points in the median, but by 19 to 28 in copper, TiN and AuAl₂, and in an earlier test by 38 in VN."}, "notes": ["The spectrum is that of independent particles, without local fields or spin–orbit coupling. The free electrons' damping isn't calculated, but taken as 0.1 eV. The transitions between bands are smeared by 0.1 eV, and their lifetimes, which would smooth peaks and dips, are left out.", "A reflectance is a flat surface's at normal incidence, and the colour is that of its mirror reflection in daylight. They and ε are means over polarisations. The film is free-standing and has that mean ε, and the sunlight is AM1.5G. The sphere is far smaller than the wavelength, and a value for a range is a mean over photon energy.", "r²SCAN puts the filled d bands of Ag too high, so any transitions from them begin too low, in a true metal by some tenths of an eV.", "The lowest plasmon is taken as the first energy at which ε₁ rises through zero with an ε₂ under 2, or under 5 if that zero is sharp. The strongest peak of energy loss can lie far higher. Over 8 eV ε₁ often grazes zero, so the plasmon can be many eV wide, and another zero could have counted. Its energy hasn't been tested against measurement."], "structure": {"cell": {"a": 4.659, "c": 10.762}, "sites": [["Ba", "2g", 0, 0.5, 0.2516], ["Ag", "1a", 0, 0, 0], ["Ag", "2g", 0, 0.5, 0.6282], ["Au", "1b", 0.5, 0.5, 0], ["Ga", "1c", 0.5, 0.5, 0.5], ["Ga", "1d", 0, 0, 0.5], ["Ga", "2g", 0, 0.5, 0.8829]], "relaxed_in": "r²SCAN", "starting_structure": "a calculated one from the Alexandria database"}, "values": {"unscreened_plasma_energy_of_free_electrons_eV": 4.34, "least_unscreened_plasma_energy_over_polarisations_eV": 2.89, "polarisation_of_plasmon_and_onset": "across c", "lowest_plasmon_eV": 10.59, "interband_onset_eV": null, "reflectance_percent": {"450 nm": 61, "550 nm": 65, "633 nm": 71, "650 nm": 71}, "permittivity_at_633_nm": {"ε1": -13, "ε2": 14}, "interband_ε2": {"0.5 eV": 81, "0.75 eV": 42, "1 eV": 33, "1.25 eV": 31, "1.5 eV": 27, "2 eV": 13, "3 eV": 4.8, "5 eV": 5.5}, "plasmonic_quality_−ε1/ε2_at_633_nm": 0.93, "colour_CIELAB": {"L*": 85, "a*": 1, "b*": 5, "C*": 5}, "sunlight_absorbed_by_an_opaque_piece_percent": 32, "daylight_through_a_10_nm_film_percent": 33, "width_of_hyperbolic_range_eV": 0.0, "absorption_of_a_small_sphere_in_water_um2_per_um3": {"400 to 700 nm": 28, "700 to 1350 nm": 4.4}, "mean_interband_ε2_from_800_to_2500_nm": 38}, "ground_state": {"method": "r²SCAN", "program": "dft", "energy_above_hull_meV_per_atom": 67, "magnetic_order": "none"}, "notes_on_the_results": {"notes": ["The free electrons' plasma energy is 4.34 eV (4.9 across c and 2.9 along c). The plasmon is given for light polarised across c, where the crystal conducts best. With the transitions between bands, the lowest plasmon lies at 10.59 eV, where that polarisation's ε₁ rises through zero and ε₂, with the free electrons' part, is 1.2.", "Up to 8 eV, the mean ε₂ of the transitions between bands has a local peak of 5.8 at 4.1 eV. For light polarised across c, the ε₂ of the transitions between bands is already over 1 at 0.3 eV, the lowest energy that is looked at, so no onset is given. A clear window, in which it stays under 1 just above the plasmon, is looked for only where the plasmon lies under 5 eV.", "At 633 nm, depending on the polarisation, it reflects 72% across c and 68% along c, a contrast of 3 points by the unrounded values.", "The absorption of a small sphere of it in water has no strong, clear peak between 0.5 and 5 eV, but rises to 74 μm² per μm³ by 5 eV. The sphere's plasmon needs ε₁ near −3.5 and a small ε₂.", "From 3.13 eV to 4.20 eV, ε₁ is negative for one polarisation and positive for another, and that is the widest of several such stretches. But to count as hyperbolic it has to be larger in size than ε₂ in both, and no such range is 0.05 eV wide. Within that stretch it comes nearest at 3.76 eV, where ε is −1.9 + 4.8i across c and 2.4 + 6.2i along c."]}, "run_times": {"this_property": ["r²SCAN single point with independent-particle optics (10 atoms, 256 k-points, 128-point k-mesh for the optics, 154 bands, k·p interpolation between the k-points): 2.0 min on 4 vCPUs (AMD EPYC)."]}}